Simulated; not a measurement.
{"material": "amorphous SiO₂/largely crystalline HfO₂ with an oxide layer of Po, at 3.6×10¹⁴ cations/cm²", "family": "thinner and thicker dipole layers between amorphous silica and largely crystalline hafnia", "design": {"dopant": "Po", "codopant": null, "share": 50, "cations": 4}, "added_cations_1e14_per_cm2": {"Po": 3.63}, "method": "Learned potentials made this structure. NEP89 quenched the two films, and PET-MAD relaxed them, and then, with every mass set to 25 u, melted the middle of the stack at 5000 K, held it at 3200 K for 4.5 ps, cooled it to 1400 K in 9 ps and then to 100 K, and relaxed it. r²SCAN at 500 eV (PAW, Γ point, dipole correction) then relaxed it for up to 12 steps, towards 0.12 eV/Å. Atoms tagged 0 stayed where the potentials put them, and those tagged 2 moved as one body. The undoped stacks' and crystalline oxides' values were calculated beforehand in the DFT code, with the same PAW files. A threshold shift is the vacuum step of a blank, which is the same stack with a layer of HfO₂, less this stack's. The blank's layer has as many cations as this one. What HSE06 adds to the blank is taken from a blank with eight. No cell was tested for whether bonds still join the silica to the hafnia.", "check_against_measurements": "At this dose the method failed its check. With La, Al and Y, mean shifts from the blank were 0.165 V off, where predicting no shift gives 0.166, though the three came out in the measured order. From the stack with no layer, which wasn't the check's zero, they were 0.05 V off. The measured values were interpolated or scaled from other doses, and the other elements and quantities are unchecked at this one. No measured shift was compared for Po.", "limits": "There is no silicon channel, gate metal or fixed charge, and the layer was put at the interface by hand. The potentials have no explicit long-range electrostatics. PET-MAD's energies favour large dipoles more than r²SCAN's do, so it probably exaggerates differences between layers. The slab's free faces can set its gap. The melt's height is fixed by an assumed volume for each oxide, which the added thickness mostly repeats.", "note": "This is one small glass. Its step scatters from glass to glass by 0.6 to 1.2 V, depending on the layer, so only the mean of many is a prediction. A state's shares are as the DFT code divides it among the atoms, and another division would give other shares.", "zero_of_the_shifts": "The blank only adds HfO₂ to HfO₂, which should shift nothing, yet its vacuum step lies 0.21 ± 0.05 V from that of the stack with no layer, for an unknown cause. So the zero of these shifts is unsure by about that much, and those from the blank were mostly more negative than the measured ones.", "threshold_shift_of_all_cells_V": {"mean": -0.795, "standard_error": 0.072, "cells": 125, "mean_from_the_stack_with_no_layer": -0.567}, "r2SCAN": {"vacuum_step_hafnia_less_silica_eV": -0.359, "slab_gap_eV": 3.319, "highest_filled_state_shares": {"Si": 0.0, "O": 0.95, "Hf": 0.04, "Po": 0.0}, "lowest_empty_state_shares": {"Si": 0.04, "O": 0.47, "Hf": 0.02, "Po": 0.46}, "threshold_shift_V": -0.822, "largest_force_left_eV_per_angstrom": 0.371, "dopants": {"Po": {"effective_coordination_number": 3.6, "oxygen_bond_angstrom": 2.07, "share_of_its_oxygens_on_Si": 0.31, "share_of_its_oxygens_on_Hf": 0.69}}, "Si_O_Si_bridges": 41, "oxygens_on_one_Si": 14, "O_O_bonds": 0}, "structure_from_the_learned_potentials": {"cell_angstrom": [10.5, 10.5, 28.0], "elements": "Si Si O O O Si O Si Si O O Si O O Si O O O O O O Si O O Si Si Si Si O O O Si O O O O Si O Si O O O O O Si O O O Si O O Si O Si O O Si O O O Si O Si O O O O O Si O Si O O O O Hf O Hf O Hf O O Hf O Hf Hf O O Hf O O O Hf O Hf O Hf O O O Hf O Hf O Hf Hf O Hf O O O O O O O O O O O O Hf O O O O Hf Hf O O Hf O O O Hf Hf Hf O Hf O O Hf O O O O O O O Po O O Po O Po O Po", "tags": "011011000100011110110110101111011001110111111100100100111010000011000100212111112222122221121212211111221112212111212121221212121222212221112211111111111111", "positions_angstrom": [[5.265, 9.789, 6.204], [7.55, 5.79, 9.232], [0.567, 3.788, 13.618], [4.364, 3.748, 6.609], [8.525, 5.151, 10.39], [1.754, 0.839, 13.243], [2.082, 4.79, 7.26], [4.171, 7.804, 8.218], [0.012, 1.104, 6.931], [4.045, 9.681, 11.606], [4.382, 6.175, 7.937], [0.307, 8.926, 5.94], [2.952, 1.602, 7.414], [9.11, 2.107, 13.853], [7.729, 8.386, 10.586], [7.03, 2.242, 15.695], [4.605, 4.652, 13.803], [5.263, 8.869, 7.582], [0.542, 5.356, 11.192], [6.953, 9.807, 10.267], [6.665, 4.502, 8.73], [4.177, 8.105, 11.415], [1.763, 2.925, 9.166], [0.81, 10.486, 6.043], [9.518, 1.811, 12.27], [8.231, 9.89, 6.177], [3.222, 8.681, 13.942], [1.196, 3.139, 14.995], [1.48, 1.58, 14.656], [9.79, 3.011, 11.19], [0.596, 0.721, 8.43], [7.008, 0.848, 10.818], [0.482, 9.06, 16.194], [3.448, 6.298, 5.569], [4.139, 8.991, 5.278], [8.042, 8.289, 12.15], [3.901, 0.718, 11.232], [7.346, 2.173, 9.929], [2.056, 1.378, 8.748], [0.725, 1.124, 18.084], [9.154, 8.313, 9.775], [2.952, 7.853, 15.255], [6.864, 7.078, 9.997], [8.426, 4.436, 14.922], [9.984, 4.419, 10.371], [4.523, 2.109, 14.742], [1.498, 8.148, 5.149], [10.365, 4.466, 8.736], [7.888, 2.996, 14.505], [6.758, 9.815, 5.518], [2.825, 8.132, 7.359], [6.153, 3.246, 9.616], [8.307, 6.558, 8.029], [2.994, 7.885, 5.752], [3.957, 7.835, 9.835], [3.023, 0.715, 9.857], [4.223, 3.642, 15.077], [8.932, 0.849, 6.568], [8.29, 0.852, 11.812], [9.318, 9.075, 5.251], [3.603, 5.219, 6.829], [0.397, 2.699, 6.821], [4.455, 2.186, 7.216], [5.073, 0.924, 6.379], [5.397, 3.902, 10.902], [3.063, 7.658, 12.58], [5.297, 2.321, 8.615], [10.45, 8.149, 7.358], [1.056, 3.74, 7.93], [5.507, 7.547, 12.11], [9.045, 8.014, 8.188], [8.076, 9.159, 7.61], [2.064, 5.603, 22.791], [0.747, 6.513, 14.214], [9.06, 5.603, 22.788], [7.446, 0.173, 18.54], [1.012, 7.671, 18.214], [1.304, 7.114, 16.185], [0.374, 0.91, 12.379], [6.547, 3.052, 17.675], [9.053, 2.793, 22.847], [2.058, 0.352, 22.797], [0.311, 1.644, 22.425], [0.314, 0.391, 20.842], [0.337, 9.694, 18.227], [9.066, 9.482, 21.328], [9.064, 0.354, 22.799], [0.31, 3.117, 21.039], [3.812, 6.892, 22.424], [6.861, 7.392, 17.15], [5.66, 9.381, 19.14], [5.561, 8.042, 22.851], [6.872, 6.107, 18.822], [5.557, 0.352, 22.784], [6.744, 8.325, 13.63], [7.319, 0.385, 20.841], [2.062, 4.23, 21.32], [9.638, 4.178, 19.051], [8.978, 10.411, 16.975], [2.636, 5.866, 16.995], [8.157, 6.163, 15.876], [1.795, 4.659, 19.186], [9.057, 4.228, 21.322], [7.298, 5.639, 20.842], [0.68, 3.025, 18.302], [3.643, 4.867, 18.297], [7.459, 4.904, 17.357], [5.554, 4.232, 21.324], [2.064, 2.794, 22.848], [9.072, 9.637, 19.253], [2.062, 8.045, 22.85], [0.454, 3.38, 16.377], [2.225, 9.836, 19.149], [5.503, 1.518, 18.468], [7.316, 8.363, 21.039], [2.871, 2.719, 18.235], [5.557, 5.6, 22.802], [10.019, 6.143, 16.699], [3.8, 0.383, 20.836], [3.937, 0.098, 16.765], [5.562, 9.474, 21.32], [5.554, 2.793, 22.848], [2.117, 9.829, 13.655], [3.813, 8.359, 21.031], [8.046, 2.016, 18.354], [3.806, 1.643, 22.418], [5.487, 0.484, 15.333], [3.809, 3.107, 21.023], [5.659, 4.299, 19.144], [7.311, 6.892, 22.426], [0.314, 8.363, 21.029], [0.316, 5.64, 20.837], [7.304, 3.113, 21.029], [10.386, 6.101, 18.82], [0.314, 6.896, 22.42], [2.063, 9.48, 21.322], [3.816, 5.636, 20.84], [3.531, 0.87, 18.569], [6.696, 6.446, 14.359], [4.869, 6.632, 18.602], [7.307, 1.646, 22.42], [9.067, 8.042, 22.851], [2.619, 3.944, 15.014], [6.916, 3.19, 13.188], [5.453, 1.191, 11.266], [8.508, 8.067, 14.936], [6.451, 9.999, 16.827], [7.132, 10.229, 14.294], [6.19, 4.991, 12.58], [2.981, 1.454, 12.356], [4.783, 4.012, 16.57], [1.688, 5.365, 12.926], [8.694, 6.902, 19.114], [9.34, 9.926, 15.097], [4.766, 9.299, 14.194], [5.038, 8.43, 17.418]]}, "structure_after_r2SCAN": {"cell_angstrom": [10.5, 10.5, 28.0], "elements": "Si Si O O O Si O Si Si O O Si O O Si O O O O O O Si O O Si Si Si Si O O O Si O O O O Si O Si O O O O O Si O O O Si O O Si O Si O O Si O O O Si O Si O O O O O Si O Si O O O O Hf O Hf O Hf O O Hf O Hf Hf O O Hf O O O Hf O Hf O Hf O O O Hf O Hf O Hf Hf O Hf O O O O O O O O O O O O Hf O O O O Hf Hf O O Hf O O O Hf Hf Hf O Hf O O Hf O O O O O O O Po O O Po O Po O Po", "tags": "011011000100011110110110101111011001110111111100100100111010000011000100212111112222122221121212211111221112212111212121221212121222212221112211111111111111", "positions_angstrom": [[5.265, 9.789, 6.204], [7.529, 5.8, 9.224], [0.5, 3.688, 13.519], [4.364, 3.748, 6.609], [8.502, 5.165, 10.386], [1.715, 0.731, 13.158], [2.082, 4.79, 7.26], [4.171, 7.804, 8.218], [0.012, 1.104, 6.931], [4.119, 9.608, 11.581], [4.382, 6.175, 7.937], [0.307, 8.926, 5.94], [2.952, 1.602, 7.414], [9.076, 1.997, 13.771], [7.684, 8.396, 10.548], [6.975, 2.067, 15.576], [4.52, 4.446, 13.706], [5.263, 8.869, 7.582], [0.518, 5.342, 11.162], [6.915, 9.81, 10.19], [6.665, 4.502, 8.73], [4.129, 8.022, 11.385], [1.774, 2.925, 9.162], [0.81, 10.486, 6.043], [9.513, 1.756, 12.182], [8.231, 9.89, 6.177], [3.1, 8.554, 13.881], [1.094, 3.01, 14.885], [1.416, 1.462, 14.564], [9.755, 2.992, 11.138], [0.596, 0.721, 8.43], [6.987, 0.84, 10.771], [0.337, 8.894, 16.059], [3.448, 6.298, 5.569], [4.139, 8.991, 5.278], [7.915, 8.28, 12.122], [3.904, 0.636, 11.199], [7.324, 2.204, 9.941], [2.056, 1.378, 8.748], [0.945, 0.812, 17.943], [9.132, 8.318, 9.776], [2.814, 7.647, 15.138], [6.823, 7.097, 9.945], [8.148, 4.337, 14.618], [9.953, 4.42, 10.352], [4.38, 1.95, 14.781], [1.498, 8.148, 5.149], [10.365, 4.466, 8.736], [7.763, 2.801, 14.344], [6.758, 9.815, 5.518], [2.825, 8.132, 7.359], [6.124, 3.265, 9.616], [8.307, 6.558, 8.029], [2.994, 7.885, 5.752], [3.894, 7.814, 9.806], [3.009, 0.661, 9.836], [4.1, 3.507, 15.017], [8.932, 0.849, 6.568], [8.306, 0.78, 11.711], [9.318, 9.075, 5.251], [3.603, 5.219, 6.829], [0.397, 2.699, 6.821], [4.455, 2.186, 7.216], [5.073, 0.924, 6.379], [5.349, 3.945, 10.868], [2.954, 7.597, 12.481], [5.297, 2.321, 8.615], [10.45, 8.149, 7.358], [1.056, 3.74, 7.93], [5.409, 7.354, 12.07], [9.045, 8.014, 8.188], [8.076, 9.159, 7.61], [1.882, 5.225, 22.608], [0.596, 6.426, 14.073], [8.878, 5.224, 22.605], [7.271, -0.142, 18.392], [0.737, 7.441, 18.08], [1.139, 6.946, 16.074], [0.37, 0.859, 12.254], [6.43, 2.798, 17.519], [8.871, 2.415, 22.664], [1.877, -0.026, 22.614], [0.129, 1.266, 22.242], [0.133, 0.012, 20.658], [0.191, 9.435, 18.113], [8.885, 9.104, 21.145], [8.883, -0.024, 22.616], [0.128, 2.739, 20.856], [3.63, 6.514, 22.24], [6.733, 7.116, 17.058], [5.485, 9.11, 18.974], [5.38, 7.664, 22.667], [6.729, 5.799, 18.687], [5.376, -0.026, 22.601], [6.59, 8.228, 13.587], [7.138, 0.007, 20.658], [1.881, 3.852, 21.137], [9.508, 3.838, 18.832], [8.872, 10.346, 16.834], [2.471, 5.743, 16.957], [7.995, 5.995, 15.769], [1.616, 4.359, 19.01], [8.876, 3.85, 21.138], [7.116, 5.261, 20.658], [0.602, 2.742, 18.147], [3.502, 4.639, 18.186], [7.359, 4.644, 17.192], [5.373, 3.854, 21.141], [1.882, 2.416, 22.665], [8.887, 9.308, 19.053], [1.88, 7.666, 22.666], [0.291, 3.151, 16.249], [2.086, 9.413, 18.977], [5.26, 1.22, 17.88], [7.135, 7.985, 20.855], [2.777, 2.527, 18.013], [5.375, 5.222, 22.619], [9.885, 5.893, 16.511], [3.618, 0.005, 20.653], [3.691, -0.324, 16.59], [5.381, 9.096, 21.137], [5.373, 2.414, 22.665], [2.014, 9.71, 13.57], [3.631, 7.981, 20.848], [7.821, 1.722, 18.337], [3.625, 1.265, 22.234], [5.346, 0.314, 15.391], [3.627, 2.729, 20.84], [5.51, 3.98, 18.983], [7.129, 6.514, 22.242], [0.133, 7.985, 20.845], [0.135, 5.262, 20.653], [7.123, 2.734, 20.846], [10.232, 5.779, 18.657], [0.133, 6.518, 22.236], [1.882, 9.102, 21.139], [3.634, 5.258, 20.656], [3.201, 0.554, 18.31], [6.497, 6.36, 14.32], [4.748, 6.374, 18.52], [7.126, 1.268, 22.236], [8.885, 7.664, 22.668], [2.5, 3.843, 14.961], [6.776, 2.901, 13.036], [5.429, 1.173, 11.209], [8.344, 7.948, 14.885], [6.339, 9.606, 16.672], [6.996, 10.151, 14.227], [6.186, 4.804, 12.64], [2.976, 1.346, 12.33], [4.685, 3.957, 16.459], [1.629, 5.285, 12.886], [8.552, 6.562, 18.994], [9.192, 9.775, 14.984], [4.64, 9.147, 14.155], [4.889, 8.107, 17.292]]}, "run_times": ["melt and quench of 2 cells with the learned potential PET-MAD, 64 runs (156 atoms): 1,996 to 5,693 s each on 4 vCPUs (AMD EPYC, Intel Xeon).", "r²SCAN relaxation, 128 runs (156 atoms): 351 to 2,498 s each on 16 vCPUs (AMD EPYC, Intel Xeon).", "HSE06 single point, 4 runs (156 atoms): 860 to 1,402 s each on 16 vCPUs (AMD EPYC, Intel Xeon)."]}